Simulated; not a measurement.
{"formula": "Ag3SbTe3", "space_group": "R-3", "property": "refractive index and optical absorption", "method": {"name": "r²SCAN+rVV10 by independent particles, moved to HSE06's gap, without excitons, local fields, phonons or spin–orbit coupling", "program": "dft", "known_error": "In our tests on 54 crystals with direct gaps over 1.2 eV, it missed the refractive index measured below the gap by 3% on average, while Abbe numbers were about a quarter too high, and absorption near the edge was often only half the measured."}, "notes": ["If p, d or f levels of Sb and Te form a band edge, spin–orbit coupling mixes them, which can brighten a weak or forbidden transition, though not one that parity forbids.", "The onsets share the error of HSE06's gap. In our tests on 80 compounds of Cu or Ag, HSE06 missed the measured gap by 0.35 eV on average, and was usually too narrow.", "Coordinates of k are in the reciprocal axes of the conventional cell.", "The remaining notes are on the crystal's structure and ground state.", "r²SCAN+rVV10 puts Cu's and Ag's filled d levels too high, so such a compound's gap is typically 0.6 to 1.1 eV too narrow, and can close."], "structure": {"cell": {"a": 7.657, "c": 22.46}, "sites": [["Ag", "18f", 0.0087, 0.3643, 0.3655], ["Sb", "6c", 0, 0, 0.1686], ["Te", "18f", 0.0008, 0.68, 0.4273]], "relaxed_in": "r²SCAN+rVV10", "starting_structure": "a calculated one from the Alexandria database"}, "values": {"refractive_index_at_long_wavelengths": 4.78, "electronic_permittivity": 22.8, "refractive_index_at_589_nm": 4.82, "refractive_index_at_589_nm_by_polarisation": {"across c": 4.52, "along c": 5.46}, "birefringence_at_long_wavelengths": 0.287, "birefringence_at_589_nm": 0.942, "abbe_number": null, "onset_of_direct_absorption_at_1_per_μm_eV": 1.15, "onset_above_band_gap_eV": 0.24, "onset_of_direct_absorption_at_10_per_μm_eV": 1.22, "direct_absorption_at_589_nm_per_μm": 80, "efficiency_of_an_ideal_solar_cell_0.5_μm_thick_by_direct_absorption_percent": 24.4}, "ground_state": {"method": "r²SCAN+rVV10", "program": "dft", "energy_above_hull_meV_per_atom": 36, "magnetic_order": "none"}, "notes_on_the_results": {"notes": ["Every transition is moved up by 0.28 eV, which makes the least direct gap 1.14 eV, as in HSE06. The band gap in HSE06 is 0.92 eV, and without phonons nothing is absorbed between the two.", "The transition across r²SCAN+rVV10's least direct gap, at a point near k = (0.02, 0.5, 0.7), is weak: its Kane energy 2|p|²/m is 0.83 eV, as a mean over polarisations (1.2 across c and 0.15 along c). The first transition at that point whose mean Kane energy is 1 eV or more lies 0.44 eV higher. But absorption is strong just above that gap, so the transition across the least direct gap doesn't describe the edge.", "The polarisations' onsets lie close together: their spread, from where one reaches 1 per μm to where all do, is 0.01 eV.", "Up to 8 eV, the mean ε₂, smoothed by 0.1 eV, has peaks of 35 at 2.1 eV and 6.7 at 5.7 eV.", "Light of 589 nm lies above the direct gap, so the index there is the real part of a complex one, which we haven't tested and which can change fast with the wavelength. The mean index doesn't rise from 656 nm to 486, where it is 5.44 and 3.55, so it has no Abbe number.", "Sunlight (AM1.5G) offers 52.1 mA/cm² above the band gap of 0.92 eV, of which a film 500 nm thick on a mirror, with no reflection at its front, absorbs 42.4 by direct transitions. With only the radiative loss of a perfect absorber with that gap, a film's efficiency would be 24.4%.", "Spin–orbit coupling, which is left out, narrows the band gap by 0.08 eV, but hardly changes the least direct one."]}, "run_times": {"this_property": ["HSE06 single point with band energies (14 atoms, 50 k-points, bands at 9 k-points): 42 s on 16 vCPUs (AMD EPYC).", "HSE06 single point (14 atoms, 50 k-points): 67 s on 16 vCPUs (AMD EPYC 9R45).", "r²SCAN+rVV10 single point with independent-particle optics (14 atoms, 98 k-points, 189 bands, k·p interpolation between the k-points): 32 s on 16 vCPUs (AMD EPYC).", "r²SCAN+rVV10 single point with independent-particle optics (14 atoms, 98 k-points, 1 k-point for the optics, 22 empty bands): 21 s on 16 vCPUs (AMD EPYC).", "Together these used 43 vCPU-minutes."]}}